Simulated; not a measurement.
{"formula": "GdNiP", "space_group": "P6_3/mmc", "property": "Bader charges", "method": {"name": "r²SCAN, with Bader's analysis of the density", "program": "our DFT code", "known_error": "In our tests on over 100 crystals, our DFT code's and VASP's mean charges of an element differed by 0.01 e in the median, and by about 0.3 e at most, in perchlorates, where our DFT code's match a calculation with all the electrons."}, "notes": ["A Bader charge is not an oxidation state: in a salt it's usually smaller, and in an alloy it also counts how the atoms share the space.", "Our own script averages the atoms' charges, and gives any maximum of the density on a bond between two like atoms of a non-metal or metalloid to those atoms.", "Electrons between the atoms, as in an electride, count as an atom's unless the density has a maximum there.", "The remaining notes are on the crystal's structure and ground state.", "r²SCAN can choose the wrong magnetic order in a metal."], "structure": {"cell": {"a": 3.887, "c": 15.821}, "sites": [["Gd", "2a", 0, 0, 0], ["Gd", "2b", 0, 0, 0.25], ["Ni", "4f", "1/3", "2/3", 0.1259], ["P", "4f", "1/3", "2/3", 0.624]], "relaxed_in": "r²SCAN", "starting_structure": "a calculated one from the Open Quantum Materials Database"}, "values": {"mean_charges_e": {"Gd": 1.63, "Ni": -0.43, "P": -1.21}, "mean_basin_volumes_Å3": {"Gd": 16.6, "Ni": 14.9, "P": 20.3}}, "ground_state": {"method": "r²SCAN", "program": "our DFT code", "energy_above_hull_meV_per_atom": 0, "magnetic_order": "ferromagnetic"}, "run_times": {"this_property": ["Our DFT code, r²SCAN single point with Bader charges (12 atoms, 676 k-points, spin-polarised): 34 s on 16 vCPUs (AMD EPYC)."]}}